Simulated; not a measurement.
{"formula": "Co2Ni3Pt2", "space_group": "C2/m", "property": "plasma frequency and Fermi velocity", "method": {"name": "r²SCAN", "program": "The DFT code and BoltzTraP2 26.3.1", "known_error": "In our tests on 28 metals, its plasma frequencies missed the measured ones by 13% in the median and were mostly too high, most of all in the magnets Fe and FeSn, at 1.7 and 2.6 times the measured."}, "notes": ["BoltzTraP2 interpolated the bands from 5330 irreducible k-points. The sums over the Fermi surface are at 300 K, without spin–orbit coupling. The plasma frequency is Drude's, unscreened. All electrons are taken to have one mean free path λ, which isn't calculated. Correlations that make electrons heavier are left out.", "These are the figures of the magnetic order that is given, and can change much with that order.", "The remaining notes are on the crystal's structure and ground state.", "r²SCAN puts the magnetic metals Cr, Fe and Co too low in energy beside many of their compounds, so one that has been made can seem unstable, most of all where that element is among its competing phases.", "r²SCAN can give a metal moments that are too large, or that the real one lacks, and can choose the wrong order."], "structure": {"cell": {"a": 8.092, "b": 3.654, "c": 5.832, "beta": 99.35}, "sites": [["Co", "4i", 0.149, 0, 0.4303], ["Ni", "2a", 0, 0, 0], ["Ni", "4i", 0.2878, 0, 0.855], ["Pt", "4i", 0.4267, 0, 0.2771]], "relaxed_in": "r²SCAN", "starting_structure": "a calculated one from the Alexandria database"}, "values": {"plasma_frequency_eV": 5.19, "rms_fermi_velocity_1e5_m_per_s": 4.19, "resistivity_times_mean_free_path_1e-16_ohm_m2": 10.0, "lowest_plasma_frequency_eV": 4.93, "highest_plasma_frequency_eV": 5.53, "resistivity_times_mean_free_path_along_best_axis_1e-16_ohm_m2": 8.82, "resistivity_times_mean_free_path_along_worst_axis_1e-16_ohm_m2": 11.1, "spin_polarisation_of_current_percent": 44}, "ground_state": {"method": "r²SCAN", "program": "dft", "energy_above_hull_meV_per_atom": 20, "magnetic_order": "ferromagnetic"}, "notes_on_the_results": {"notes": ["The plasma frequency is 5.53 eV at 7° from the normal to the bc plane, 5.08 along b and 4.93 at 7° from c, with a root mean square of 5.19.", "The resistivity times λ is 8.82 × 10⁻¹⁶ Ω m² at 9° from [101], 10.4 along b and 11.1 at 20° from c, with a harmonic mean of 10.0.", "The mean plasma frequency is 4.40 eV for the majority spin and 2.74 eV for the minority spin, which add in squares. In these sums the two spins have 0.13 and 0.58 states per eV and atom, with root-mean-square velocities of 8.18 and 2.46 × 10⁵ m/s. With one relaxation time, the current's spin polarisation is 44%, in favour of the majority spin."]}, "run_times": {"this_property": ["r²SCAN single point with band energies, 21 runs (7 atoms, 1,176 k-points, spin-polarised): from 24 s (bands at 320 k-points) to 49 s (bands at 485 k-points) on 16 vCPUs, summing to 11 min.", "BoltzTraP2, band interpolation and Boltzmann transport, 3 runs (7 atoms): from 32 s (14 bands, 239 irreducible k-points) to 42 s (15 bands, 1,796 irreducible k-points) on 4 vCPUs (AMD EPYC), summing to 1.8 min.", "BoltzTraP2, band interpolation and Boltzmann transport (7 atoms, 15 bands, 5,330 irreducible k-points): 78 s on 32 vCPUs (AMD EPYC).", "Together these used 3.9 vCPU-hours."]}}